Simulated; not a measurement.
{"formula": "C10H20I2N2O2Si2", "space_group": "P2_1/c", "property": "band gap", "method": {"name": "HSE06, without phonons or spin–orbit coupling, but for the values that name the coupling", "program": "dft", "known_error": "In our tests on crystals of molecules or rare-gas atoms, HSE06's gap was 2 to 4.6 eV narrower than our G₀W₀'s and 3.8 narrower than one measured band gap, though 0.3 above one edge of absorption."}, "notes": ["HSE06's band edges were sought on its k-mesh, at points where the ground state's bands lie at or near their edges, and where its own levels pointed to a narrower gap. So a place that symmetry doesn't fix is usually taken from those bands, and is only rough.", "The change that spin–orbit coupling makes to the gap is from HSE06 made self-consistent with it.", "Coordinates of k are in the reciprocal axes of the conventional cell."], "structure": {"cell": {"a": 7.23, "b": 9.778, "c": 12.017, "beta": 103.15}, "sites": [["N", "4e", 0.0217, 0.1355, 0.0333], ["H", "4e", 0.0638, 0.7081, 0.8714], ["H", "4e", 0.0255, 0.1517, 0.5109], ["H", "4e", 0.1971, 0.6567, 0.6127], ["H", "4e", 0.2238, 0.2126, 0.3593], ["H", "4e", 0.269, 0.6098, 0.486], ["H", "4e", 0.4007, 0.1577, 0.8799], ["H", "4e", 0.4263, 0.7188, 0.9086], ["H", "4e", 0.4239, 0.0766, 0.5428], ["H", "4e", 0.4595, 0.1707, 0.352], ["H", "4e", 0.425, 0.5743, 0.8193], ["Si", "4e", 0.2949, 0.2186, 0.6762], ["C", "4e", 0.0459, 0.2256, 0.5809], ["C", "4e", 0.1606, 0.5934, 0.5354], ["C", "4e", 0.1657, 0.0531, 0.0687], ["C", "4e", 0.3496, 0.2496, 0.3326], ["C", "4e", 0.4852, 0.1396, 0.6169], ["O", "4e", 0.3173, 0.0998, 0.1335], ["I", "4e", 0.16, 0.5618, 0.2217]], "relaxed_in": "r²SCAN+rVV10", "starting_structure": "a measured one from the Crystallography Open Database"}, "values": {"band_gap_eV": 4.4, "gap_type": "direct", "valence_top_at": "near k = (0.21, 0.39, −0.28)", "conduction_bottom_at": "near k = (0.21, 0.39, −0.28)", "least_direct_gap_eV": 4.4, "band_gap_with_spin_orbit_eV": 4.13, "least_direct_gap_with_spin_orbit_eV": 4.13}, "ground_state": {"method": "r²SCAN+rVV10", "program": "dft", "energy_above_hull_meV_per_atom": 227, "band_gap_eV": 3.58, "band_gap_with_spin_orbit_eV": 3.34, "magnetic_order": "none"}, "notes_on_the_results": {"notes": ["The valence bands are as high at a point near k = (0.21, 0.06, −0.39), to within 0.01 eV.", "The conduction bands are as low at the zone-boundary point k = (0.5, 0.5, −0.5), to within 0.01 eV."]}, "run_times": {"this_property": ["HSE06 single point with band energies, 2 runs (76 atoms, 6 k-points): 37 s (bands at 3 k-points) and 44 s (bands at 8 k-points) on 32 vCPUs (Intel Xeon).", "HSE06+SOC single point with band energies (76 atoms, 6 k-points, bands at 3 k-points): 2.5 min on 32 vCPUs (Intel Xeon).", "Together these used 2.0 vCPU-hours."]}}